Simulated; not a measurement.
{"fragment": "Co(acac)3", "formula": "CoC15H21O6", "covered_by": "Si*, 24 in the cell, or 15.4 a nm²", "abbreviations": {"acac": "acetylacetonate, C5H7O2"}, "face": "CoSi(100)", "about": "Part of a network of reactions for the thermal atomic layer deposition of CoSi on itself. The slab was cut from the crystal at rev-vdW-DF2's lattice (a = 4.419 Å), and is 7.5 Å thick, with its lowest 50% of atoms held and Co and Si outermost. In rev-vdW-DF2 it had the lowest surface energy, by only 1 to 3%, of 29 endings of 6 low-index faces that aren't polar, each in its smallest cell, at chemical potentials midway between those of the film's equilibria with its two neighbouring solids. In rev-vdW-DF2's tests of this slab with Cl, CO and an adatom, a finer k-mesh than the energies' moved an energy of adsorption by up to 0.008 eV (0.5%), a wider cell (where the site was the same) by 0.005 eV (0.3%), and more held layers by 0.01 eV (0.7%), where the percentages are of those energies' mean size. The clean slab has no moment in rev-vdW-DF2, but r²SCAN+rVV10 has a magnetic state that is 20 meV an atom lower, which isn't used.", "method": "Plane-wave PAW DFT in our DFT code. rev-vdW-DF2 made the structures and vibrations, from starts that learned potentials proposed, and r²SCAN+rVV10, optB88-vdW and RPBE are single points on those structures. optB88-vdW is close kin to rev-vdW-DF2, so their agreement shows little. RPBE has no dispersion, so it binds large fragments too weakly, to the slab and to each other. A star marks what is adsorbed. Energies are electronic, with no zero-point energy unless they say so. PET-MAD ran with D3 dispersion. The slab is Co64Si64, with its lowest 64 atoms held, in a cell of 1.56 nm² by 32.5 Å, with a dipole correction. Its k-mesh is 2×2 shifted for structures and 2×2 shifted for energies, which are extrapolated from a Gaussian smearing of 0.2 eV. Each energy had a search for lower electronic states. rev-vdW-DF2's also tested for a magnet, and the other methods have spin only where it found one. In a bond or a structure the slab's atoms are marked (s) and the layer's (l), and z is from the slab's highest atom under the layer alone. Atoms count as bonded within 1.22 times the sum of their covalent radii plus 0.1 Å, and hollows of different stacking aren't told apart. Wavenumbers are with the slab held still, so by the reduced mass the stretch of a bond to one of its atoms is too low, by up to about half where that atom is much the lighter. The layer is held still too, so the stretch of a heavy atom's bond to one of its light atoms can be several times too low. The layer serves as the surface. Its atoms stay near their places in the lowest arrangement found in which all touch the slab, and none of the slab's moves by over about 1.8 Å. Each energy is taken against that layer alone. Whatever the equation names is added to the whole layer. Whether such a layer would form, or last at a process's temperature, isn't tested here.", "the_layer_alone_in_rev-vdW-DF2": {"copies_by_their_bonds": {"Si to 1 Co and 1 Si": 12, "Si to 1 Co and 2 Si": 6, "Si to 1 Co": 4, "Si to 2 Co and 2 Si": 2}, "contacts_of_bonding_length_between_copies": {"Si–Si": 36}}, "known_errors": ["Against 9 binding energies of H, O and small molecules on Ru, Rh and Ir, derived from measurements, the mean absolute error was 0.33 eV (29% of the mean size) in rev-vdW-DF2, 0.49 (43%) in r²SCAN+rVV10, 0.33 (29%) in optB88-vdW and 0.29 (25%) in RPBE. In rev-vdW-DF2, all of them were too strong. RPBE's error is mostly that of NH₃ and two alkanes, which it binds too weakly or not at all. In rev-vdW-DF2, 7 differences between them of over 0.2 eV (0.61 on average) were 25% off, and 100% had the right sign. So rev-vdW-DF2 missed our pass mark (0.2 eV and 25%, with differences under 50% off and 85% right in sign). Trends between faces are barely tested. No measured case had a halogen, a precursor or a large ligand, or was on Mo or a compound.", "In all 26 whole reactions that were checked against tabulated enthalpies (of metal halides, carbonyls and RuO₄), all four methods put the way from the gaseous precursor to the film too far uphill, by a mean 1.6 to 1.9 eV a molecule (47% to 57% of the mean size). Their spread doesn't show this error, and how it's shared among the steps is unknown.", "That check is of clean faces. Among spectators only two values were checked, water's binding among O on Ru and CO's barrier to burning among O on Rh (with 0.44 of a layer, against the measured 0.5), and the mean absolute error was 0.18 eV (20% of the mean size) in rev-vdW-DF2, 0.33 (37%) in r²SCAN+rVV10, 0.18 (21%) in optB88-vdW and 0.27 (30%) in RPBE. These are too few for a pass.", "A lower arrangement may exist. A fragment that is no step's reactant has seldom had such a start.", "Of 161 random states and tops on covered faces, a search twice as long from another seed found one lower by over 0.1 eV for 29 (18%), by 1.12 eV at most, and only a higher one for 25. It found one for 1 of the 2 that had none.", "In 14 random cases with no spin in the narrower cells, VASP's r²SCAN+rVV10 gave the saddles' heights over their two ends within 0.008 eV of this program's on average (1.0% of their mean size), and 0.04 eV at worst."], "search": "The learned potential PET-MAD relaxed 112 starts, and then 96 changes to the lowest. The starts brought the free molecule down onto the layer, so a lower form may lie behind a barrier. Another learned potential relaxed the lowest again, with more starts. DFT relaxed 4 of the proposed structures.", "reaction": "Co(acac)3(g) → Co(acac)3*", "its_energy_eV": {"covered": {"rev-vdW-DF2": -1.04, "r²SCAN+rVV10": -1.17, "optB88-vdW": -1.23, "RPBE": 1.99, "range": "3.22 eV, 237% of their mean size (0.19 eV without RPBE)", "signs": "differ, but only by RPBE's"}, "clean": {"rev-vdW-DF2": -2.16, "r²SCAN+rVV10": -2.54, "optB88-vdW": -2.31, "RPBE": 0.79}}, "rise_from_the_clean_face_eV": {"rev-vdW-DF2": 1.12, "r²SCAN+rVV10": 1.38, "optB88-vdW": 1.08, "RPBE": 1.2, "range": "0.30 eV, 25% of their mean size (0.30 eV without RPBE)", "signs": "agree"}, "in_rev-vdW-DF2": {"bonded": "Co to 1 Si; C to 1 Si (×3); O to 1 Si (×3)", "bonded_on_the_clean_face": "C to 1 Co (×2); O to 1 Si; O to 1 Co", "bonds_to_the_slab_Å": {"Co1–Si(l)": [2.86], "C20–Si(l)": [1.97], "O21–Si(l)": [1.84], "C22–Si(l)": [2.05], "C34–Si(l)": [2.01], "O35–Si(l)": [1.82], "O43–Si(l)": [1.89]}, "own_bonds_Å": {"C2–C6": 1.51, "Co1–O7": 1.87, "C6–O7": 1.28, "C6–C8": 1.4, "C8–C10": 1.4, "C10–C11": 1.51, "Co1–O15": 1.9, "C10–O15": 1.28, "C16–C20": 1.52, "Co1–O21": 1.9, "C20–O21": 1.43, "C20–C22": 1.53, "C22–C24": 1.47, "C24–C25": 1.5, "Co1–O29": 1.91, "C24–O29": 1.26, "C30–C34": 1.53, "Co1–O35": 2.16, "C34–O35": 1.46, "C34–C36": 1.48, "C36–C38": 1.35, "C38–C39": 1.5, "Co1–O43": 1.95, "C38–O43": 1.39}, "bader_charge_e": -2.96, "bader_charges_e": {"Co1": 1.33, "C2": 0.02, "C6": 0.75, "O7": -1.07, "C8": -0.06, "C10": 0.75, "C11": 0.02, "O15": -1.07, "C16": 0.02, "C20": -0.04, "O21": -1.23, "C22": -0.47, "C24": 0.82, "C25": -0.01, "O29": -1.07, "C30": 0.01, "C34": -0.08, "O35": -1.21, "C36": -0.03, "C38": 0.45, "C39": 0.03, "O43": -1.23}, "work_function_eV": {"the_layer_alone": 4.55, "with_it": 3.33}, "moment_of_the_cell_μB": 0.3, "structure_Å": "Co1 0.00 0.00 5.10; C2 2.51 0.81 8.33; H3 2.96 1.74 7.96; H4 3.22 0.00 8.13; H5 2.34 0.89 9.41; C6 1.23 0.54 7.58; O7 1.37 0.35 6.32; C8 0.00 0.55 8.26; H9 0.01 0.75 9.33; C10 -1.23 0.31 7.64; C11 -2.51 0.34 8.43; H12 -3.20 1.06 7.98; H13 -3.00 -0.65 8.38; H14 -2.33 0.61 9.48; O15 -1.38 0.05 6.39; C16 -3.47 -1.21 4.69; H17 -3.96 -0.23 4.56; H18 -3.16 -1.32 5.74; H19 -4.21 -1.99 4.45; C20 -2.29 -1.32 3.74; O21 -1.39 -0.22 3.81; C22 -1.51 -2.64 3.88; H23 -2.22 -3.47 4.00; C24 -0.40 -2.79 4.82; C25 0.04 -4.20 5.14; H26 -0.80 -4.90 5.15; H27 0.75 -4.53 4.36; H28 0.57 -4.21 6.11; O29 0.31 -1.87 5.31; C30 3.69 0.93 4.58; H31 4.03 -0.06 4.25; H32 3.46 0.88 5.65; H33 4.51 1.65 4.42; C34 2.46 1.36 3.77; O35 1.51 0.26 3.57; C36 1.83 2.57 4.33; H37 2.52 3.38 4.57; C38 0.53 2.78 4.65; C39 0.01 4.01 5.32; H40 0.80 4.77 5.43; H41 -0.83 4.45 4.75; H42 -0.39 3.76 6.32; O43 -0.44 1.80 4.49; Si(l) -1.11 1.29 2.80; Si(l) -2.88 -1.43 1.86; Si(l) -0.90 -3.01 1.96; Si(l) 3.12 1.68 1.90; Si(l) 0.83 0.36 1.88"}, "doubts": ["Some of these results are doubtful; see the notes after them."], "notes_on_the_results": {"doubts": ["Co(acac)3* moves an atom of the slab or the layer by 1.37 Å, so it doesn't simply lie on the face as that was cut.", "Co(acac)3* has a moment, but r²SCAN+rVV10 would make the whole slab a magnet. So that method ran without spin, and its energy includes rev-vdW-DF2's change with spin, of -0.01 eV.", "The layer itself may not last. In rev-vdW-DF2 a structure of it in which a copy rose out of contact with the slab lay 0.13 eV lower, and was set aside."]}, "run_times": ["a search for a fragment's layers with the learned potential PET-MAD (160 atoms): 7,965 s on 16 vCPUs (AMD EPYC).", "anneals by molecular dynamics, and relaxations with a learned potential, and not DFT (152 atoms): 107 s on one shared H100.", "relaxations with a learned potential, and not DFT, 2 runs (152 to 195 atoms): 2 to 59 s each on one shared H100.", "rev-vdW-DF2 relaxation of a slab in our DFT code, 9 runs (152 to 195 atoms): 182 to 1,909 s each on 16 vCPUs (AMD EPYC, Intel Xeon).", "rev-vdW-DF2 single point on a slab in our DFT code, with a search for lower electronic states, 5 runs (152 to 195 atoms): 55 to 1,496 s each on 16 vCPUs (AMD EPYC, Intel Xeon).", "a search for a fragment's poses with the learned potential PET-MAD (195 atoms): 2,947 s on 16 vCPUs (AMD EPYC).", "r²SCAN+rVV10 single point on a slab in our DFT code, with a search for lower electronic states, 2 runs (152 to 195 atoms): 382 to 805 s each on 16 vCPUs (AMD EPYC, Intel Xeon).", "optB88-vdW single point on a slab in our DFT code, with a search for lower electronic states, 2 runs (152 to 195 atoms): 64 to 4,846 s each on 16 vCPUs (AMD EPYC, Intel Xeon).", "RPBE single point on a slab in our DFT code, with a search for lower electronic states, 2 runs (152 to 195 atoms): 138 to 1,611 s each on 16 vCPUs (AMD EPYC, Intel Xeon).", "rev-vdW-DF2 force constants of an adsorbate by finite differences in our DFT code, 8 runs (195 atoms): 1,535 to 4,634 s each on 16 vCPUs (AMD EPYC, Intel Xeon)."]}